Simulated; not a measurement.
{"material": "amorphous SiO₂/largely crystalline HfO₂ with an oxide layer of 50% Ba and 50% Pa", "family": "dipole layers between amorphous silica and largely crystalline hafnia", "design": {"dopant": "Ba", "codopant": "Pa", "share": 50}, "added_cations_1e14_per_cm2": {"Ba": 3.63, "Pa": 3.63}, "method": "Learned potentials made this structure. NEP89 quenched the two films, and PET-MAD relaxed them, and then, with every mass set to 25 u, melted the middle of the stack at 5000 K, held it at 3200 K for 4.5 ps, cooled it to 1400 K in 9 ps and then to 100 K, and relaxed it. r²SCAN at 500 eV (PAW, Γ point, dipole correction) then relaxed it for up to 12 steps, towards 0.12 eV/Å. Atoms tagged 0 stayed where the potentials put them, and those tagged 2 moved as one body. The undoped stacks' and crystalline oxides' values were calculated beforehand in the DFT code, with the same PAW files. A threshold shift is the vacuum step of a blank, which is the same stack with a layer of HfO₂, less this stack's.", "check_against_measurements": "This method missed its check: for six elements, differences between mean shifts were 0.32 V off, where 0.25 was allowed and predicting no change gives 0.44. That supports a large change's direction, and not its size. The other quantities are unchecked. No measured shift was compared for Ba. No measured shift was compared for Pa.", "limits": "There is no silicon channel, gate metal or fixed charge, and the layer was put at the interface by hand. The potentials have no explicit long-range electrostatics. PET-MAD's energies favour large dipoles more than r²SCAN's do, so it probably exaggerates differences between layers. The slab's free faces can set its gap. The melt's height is fixed by an assumed volume for each oxide, which the added thickness mostly repeats.", "note": "This is one small glass. Its step scatters from glass to glass by 0.6 to 1.2 V, depending on the layer, so only the mean of many is a prediction. A state's shares are as the DFT code divides it among the atoms, and another division would give other shares.", "zero_of_the_shifts": "The blank only adds HfO₂ to HfO₂, which should shift nothing, yet its vacuum step lies 0.26 ± 0.05 V from that of the stack with no layer, for an unknown cause. So the zero of these shifts is unsure by about that much, and those from the blank were mostly more negative than the measured ones.", "threshold_shift_of_all_cells_V": {"mean": -0.665, "standard_error": 0.073, "cells": 128, "mean_from_the_stack_with_no_layer": -0.401}, "r2SCAN": {"vacuum_step_hafnia_less_silica_eV": -0.438, "slab_gap_eV": 2.91, "highest_filled_state_shares": {"Si": 0.04, "O": 0.94, "Hf": 0.0, "Ba": 0.02, "Pa": 0.0}, "lowest_empty_state_shares": {"Si": 0.0, "O": 0.11, "Hf": 0.01, "Ba": 0.0, "Pa": 0.88}, "threshold_shift_V": -1.537, "largest_force_left_eV_per_angstrom": 0.101, "dopants": {"Ba": {"effective_coordination_number": 5.76, "oxygen_bond_angstrom": 2.682, "share_of_its_oxygens_on_Si": 0.46, "share_of_its_oxygens_on_Hf": 0.46}, "Pa": {"effective_coordination_number": 5.15, "oxygen_bond_angstrom": 2.163, "share_of_its_oxygens_on_Si": 0.21, "share_of_its_oxygens_on_Hf": 0.58}}, "Si_O_Si_bridges": 43, "oxygens_on_one_Si": 10, "O_O_bonds": 0}, "structure_from_the_learned_potentials": {"cell_angstrom": [10.5, 10.5, 30.0], "elements": "Si Si O O O Si O Si Si O O Si O O Si O O O O O O Si O O Si Si Si Si O O O Si O O O O Si O Si O O O O O Si O O O Si O O Si O Si O O Si O O O Si O Si O O O O O Si O Si O O O O Hf O Hf O Hf O O Hf O Hf Hf O O Hf O O O Hf O Hf O Hf O O O Hf O Hf O Hf Hf O Hf O O O O O O O O O O O O Hf O O O O Hf Hf O O Hf O O O Hf Hf Hf O Hf O O Hf O O O Ba O O Ba Pa O O O O Ba O Pa O Ba O O O O Pa O Pa O", "tags": "0110110001000111101101101011110110011101111111001001001110100000110001002121111122221222211212122111112211122121112121212212121212222122211122111111111111111111111111", "positions_angstrom": [[5.265, 9.789, 6.35], [7.551, 5.738, 9.396], [0.617, 3.369, 14.13], [4.364, 3.748, 6.755], [8.607, 5.169, 10.504], [1.444, 4.06, 12.952], [2.082, 4.79, 7.406], [4.171, 7.804, 8.364], [0.012, 1.104, 7.077], [3.643, 9.493, 11.962], [4.382, 6.175, 8.083], [0.307, 8.926, 6.086], [2.952, 1.602, 7.56], [0.417, 9.845, 14.646], [9.845, 7.88, 11.272], [9.558, 0.741, 12.908], [7.405, 2.189, 13.917], [5.263, 8.869, 7.728], [0.425, 4.243, 11.66], [6.986, 9.547, 10.782], [6.665, 4.502, 8.876], [4.175, 8.06, 11.546], [1.769, 2.919, 9.291], [0.81, 10.486, 6.189], [0.39, 10.265, 13.103], [8.231, 9.89, 6.323], [2.891, 6.727, 13.76], [7.003, 8.063, 11.253], [2.714, 3.329, 12.284], [1.709, 0.58, 12.586], [0.596, 0.721, 8.575], [6.22, 3.01, 14.679], [9.465, 1.713, 15.41], [3.448, 6.298, 5.714], [4.139, 8.991, 5.424], [7.754, 7.272, 15.17], [3.073, 0.443, 11.692], [7.207, 2.542, 10.595], [2.056, 1.378, 8.893], [5.672, 7.834, 12.251], [9.426, 8.503, 9.822], [2.23, 5.238, 13.798], [6.712, 6.903, 10.133], [6.806, 4.401, 15.367], [10.213, 5.059, 10.459], [4.281, 1.442, 12.06], [1.498, 8.148, 5.295], [10.365, 4.466, 8.882], [8.562, 1.055, 14.201], [6.758, 9.815, 5.664], [2.825, 8.132, 7.505], [6.068, 3.282, 9.833], [8.307, 6.558, 8.175], [2.994, 7.885, 5.898], [4.107, 7.978, 9.943], [2.706, 0.565, 10.102], [4.304, 3.064, 12.198], [8.932, 0.849, 6.714], [8.418, 7.635, 12.036], [9.318, 9.075, 5.396], [3.603, 5.219, 6.975], [0.397, 2.699, 6.967], [4.455, 2.186, 7.362], [5.073, 0.924, 6.525], [4.91, 3.807, 10.893], [0.221, 6.585, 10.834], [5.297, 2.321, 8.761], [10.45, 8.149, 7.504], [1.056, 3.74, 8.075], [4.259, 6.838, 14.612], [9.045, 8.014, 8.334], [8.076, 9.159, 7.756], [2.077, 5.659, 24.646], [9.04, 1.78, 20.819], [9.072, 5.659, 24.642], [9.202, 8.527, 19.351], [1.822, 8.654, 17.11], [3.785, 5.906, 20.504], [7.701, 7.123, 18.764], [7.274, 0.612, 20.639], [9.066, 2.849, 24.702], [2.071, 0.408, 24.652], [0.324, 1.7, 24.28], [0.327, 0.447, 22.696], [9.078, 3.259, 19.363], [9.079, 9.538, 23.182], [9.077, 0.41, 24.653], [0.323, 3.173, 22.893], [3.824, 6.948, 24.278], [2.082, 1.813, 20.67], [5.874, 6.586, 17.001], [5.574, 8.098, 24.705], [7.391, 5.929, 20.555], [5.57, 0.408, 24.638], [2.031, 8.525, 19.237], [7.332, 0.441, 22.696], [2.075, 4.286, 23.174], [8.989, 4.532, 21.005], [7.161, 4.608, 18.99], [0.335, 7.264, 18.954], [5.514, 3.218, 19.515], [5.542, 9.802, 20.966], [9.07, 4.284, 23.176], [7.31, 5.695, 22.696], [0.366, 5.951, 20.566], [3.816, 0.605, 20.528], [7.211, 2.078, 19.126], [5.567, 4.288, 23.178], [2.077, 2.851, 24.702], [9.104, 7.068, 20.839], [2.074, 8.101, 24.704], [3.729, 9.814, 18.918], [2.121, 9.779, 21.0], [3.847, 4.523, 18.985], [7.329, 8.419, 22.893], [5.501, 1.819, 20.936], [5.57, 5.656, 24.656], [9.072, 9.777, 21.051], [3.812, 0.439, 22.69], [0.337, 9.821, 19.142], [5.575, 9.53, 23.175], [5.567, 2.849, 24.702], [2.102, 7.074, 20.762], [3.826, 8.415, 22.885], [7.42, 9.739, 19.099], [3.819, 1.699, 24.272], [1.982, 3.245, 19.19], [3.822, 3.163, 22.877], [5.542, 4.552, 21.048], [7.324, 6.948, 24.28], [0.327, 8.419, 22.883], [0.329, 5.696, 22.691], [7.317, 3.169, 22.883], [0.312, 0.706, 20.578], [0.327, 6.952, 24.274], [2.076, 9.537, 23.176], [3.829, 5.692, 22.694], [10.461, 3.483, 16.031], [0.226, 2.05, 18.973], [3.708, 7.218, 18.82], [7.32, 1.702, 24.274], [9.08, 8.099, 24.705], [2.122, 4.531, 20.957], [0.295, 4.536, 19.154], [8.64, 0.74, 10.309], [3.166, 6.992, 12.186], [9.289, 8.683, 17.165], [3.954, 4.86, 16.271], [5.601, 8.331, 18.74], [5.639, 7.033, 20.516], [3.906, 2.02, 18.886], [9.923, 5.575, 16.08], [5.457, 2.251, 15.886], [7.663, 0.763, 17.018], [5.747, 9.357, 16.926], [0.245, 8.042, 15.927], [1.695, 3.31, 17.03], [3.476, 0.485, 16.463], [7.762, 10.189, 14.621], [8.861, 3.532, 17.319], [4.708, 9.671, 14.531], [0.195, 8.995, 12.071], [6.078, 8.422, 14.832], [5.091, 3.487, 13.563], [7.786, 5.722, 16.782], [1.702, 7.562, 14.471]]}, "structure_after_r2SCAN": {"cell_angstrom": [10.5, 10.5, 30.0], "elements": "Si Si O O O Si O Si Si O O Si O O Si O O O O O O Si O O Si Si Si Si O O O Si O O O O Si O Si O O O O O Si O O O Si O O Si O Si O O Si O O O Si O Si O O O O O Si O Si O O O O Hf O Hf O Hf O O Hf O Hf Hf O O Hf O O O Hf O Hf O Hf O O O Hf O Hf O Hf Hf O Hf O O O O O O O O O O O O Hf O O O O Hf Hf O O Hf O O O Hf Hf Hf O Hf O O Hf O O O Ba O O Ba Pa O O O O Ba O Pa O Ba O O O O Pa O Pa O", "tags": "0110110001000111101101101011110110011101111111001001001110100000110001002121111122221222211212122111112211122121112121212212121212222122211122111111111111111111111111", "positions_angstrom": [[5.265, 9.789, 6.35], [7.526, 5.747, 9.38], [0.55, 3.143, 14.022], [4.364, 3.748, 6.755], [8.561, 5.178, 10.494], [1.354, 3.868, 12.856], [2.082, 4.79, 7.406], [4.171, 7.804, 8.364], [0.012, 1.104, 7.077], [3.403, 9.351, 11.973], [4.382, 6.175, 8.083], [0.307, 8.926, 6.086], [2.952, 1.602, 7.56], [0.281, 9.711, 14.611], [9.777, 7.831, 11.267], [9.419, 0.607, 12.797], [7.179, 2.007, 13.744], [5.263, 8.869, 7.728], [0.313, 4.14, 11.615], [6.88, 9.522, 10.739], [6.665, 4.502, 8.876], [4.059, 7.982, 11.526], [1.775, 2.919, 9.284], [0.81, 10.486, 6.189], [0.275, 10.185, 13.083], [8.231, 9.89, 6.323], [2.724, 6.556, 13.63], [6.91, 8.044, 11.214], [2.609, 3.171, 12.121], [1.583, 0.531, 12.574], [0.596, 0.721, 8.575], [6.019, 2.74, 14.635], [9.244, 1.576, 15.244], [3.448, 6.298, 5.714], [4.139, 8.991, 5.424], [7.503, 6.972, 15.096], [2.955, 0.347, 11.693], [7.266, 2.562, 10.555], [2.056, 1.378, 8.893], [5.571, 7.787, 12.206], [9.394, 8.482, 9.823], [2.146, 5.04, 13.689], [6.642, 6.891, 10.088], [6.566, 4.125, 15.354], [10.159, 5.028, 10.446], [4.211, 1.29, 12.058], [1.498, 8.148, 5.295], [10.365, 4.466, 8.882], [8.358, 0.902, 14.043], [6.758, 9.815, 5.664], [2.825, 8.132, 7.505], [6.082, 3.27, 9.834], [8.307, 6.558, 8.175], [2.994, 7.885, 5.898], [4.067, 7.992, 9.927], [2.661, 0.529, 10.096], [4.208, 2.916, 12.158], [8.932, 0.849, 6.714], [8.326, 7.615, 11.994], [9.318, 9.075, 5.396], [3.603, 5.219, 6.975], [0.397, 2.699, 6.967], [4.455, 2.186, 7.362], [5.073, 0.924, 6.525], [4.913, 3.695, 10.927], [0.169, 6.539, 10.854], [5.297, 2.321, 8.761], [10.45, 8.149, 7.504], [1.056, 3.74, 8.075], [4.045, 6.703, 14.536], [9.045, 8.014, 8.334], [8.076, 9.159, 7.756], [1.831, 5.227, 24.46], [8.798, 1.382, 20.634], [8.827, 5.227, 24.456], [8.979, 8.129, 19.209], [1.597, 8.234, 16.943], [3.553, 5.498, 20.334], [7.462, 6.755, 18.633], [7.047, 0.228, 20.459], [8.82, 2.417, 24.516], [1.826, -0.024, 24.466], [0.078, 1.268, 24.094], [0.082, 0.015, 22.51], [8.845, 2.88, 19.187], [8.833, 9.106, 22.996], [8.832, -0.022, 24.467], [0.077, 2.741, 22.707], [3.579, 6.516, 24.092], [1.833, 1.403, 20.485], [5.663, 6.304, 16.928], [5.328, 7.666, 24.519], [7.144, 5.522, 20.398], [5.324, -0.024, 24.452], [1.8, 8.108, 19.076], [7.086, 0.009, 22.51], [1.83, 3.854, 22.988], [8.734, 4.119, 20.821], [6.904, 4.244, 18.802], [0.101, 6.875, 18.811], [5.273, 2.803, 19.323], [5.3, 9.367, 20.738], [8.824, 3.852, 22.99], [7.065, 5.263, 22.51], [0.13, 5.551, 20.407], [3.561, 0.2, 20.351], [6.99, 1.697, 18.933], [5.322, 3.856, 22.992], [1.831, 2.418, 24.516], [8.863, 6.662, 20.689], [1.829, 7.669, 24.518], [3.499, 9.402, 18.742], [1.883, 9.364, 20.816], [3.613, 4.118, 18.811], [7.083, 7.987, 22.707], [5.265, 1.396, 20.737], [5.324, 5.224, 24.47], [8.846, 9.375, 20.879], [3.567, 0.007, 22.504], [0.105, 9.429, 18.963], [5.33, 9.098, 22.989], [5.321, 2.417, 24.516], [1.867, 6.662, 20.606], [3.58, 7.983, 22.699], [7.214, 9.352, 18.945], [3.574, 1.267, 24.086], [1.754, 2.859, 19.028], [3.576, 2.731, 22.691], [5.306, 4.122, 20.863], [7.078, 6.516, 24.094], [0.082, 7.987, 22.697], [0.083, 5.264, 22.505], [7.071, 2.737, 22.697], [0.07, 0.308, 20.397], [0.082, 6.52, 24.088], [1.83, 9.104, 22.99], [3.583, 5.26, 22.508], [10.296, 3.3, 15.89], [-0.028, 1.658, 18.775], [3.469, 6.82, 18.67], [7.074, 1.27, 24.088], [8.834, 7.666, 24.519], [1.886, 4.118, 20.777], [0.062, 4.149, 18.993], [8.56, 0.672, 10.193], [3.096, 6.819, 12.071], [9.083, 8.309, 17.007], [3.74, 4.643, 16.16], [5.353, 7.979, 18.621], [5.388, 6.613, 20.344], [3.653, 1.611, 18.716], [9.785, 5.371, 15.898], [5.339, 1.894, 15.819], [7.628, 0.352, 16.892], [5.558, 9.047, 16.813], [0.033, 7.753, 15.736], [1.501, 3.02, 16.887], [3.276, 0.176, 16.316], [7.615, 10.002, 14.443], [8.663, 3.352, 17.15], [4.574, 9.497, 14.4], [0.153, 8.918, 12.05], [5.899, 8.215, 14.733], [4.858, 3.311, 13.596], [7.569, 5.427, 16.714], [1.447, 7.359, 14.217]]}, "run_times": ["melt and quench of 2 cells with the learned potential PET-MAD, 64 runs (166 atoms): 2,533 to 7,048 s each on 4 vCPUs (AMD EPYC, Intel Xeon).", "r²SCAN relaxation, 128 runs (166 atoms): 292 to 1,799 s each on 16 vCPUs (AMD EPYC, Intel Xeon).", "HSE06 single point, 4 runs (166 atoms): 450 to 884 s each on 16 vCPUs (AMD EPYC, Intel Xeon)."]}